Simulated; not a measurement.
{"material": "amorphous SiO₂/largely crystalline HfO₂ with an oxide layer of 75% Yb and 25% Sr", "family": "dipole layers between amorphous silica and largely crystalline hafnia", "design": {"dopant": "Yb", "codopant": "Sr", "share": 25}, "added_cations_1e14_per_cm2": {"Sr": 1.81, "Yb": 5.44}, "method": "Learned potentials made this structure. NEP89 quenched the two films, and PET-MAD relaxed them, and then, with every mass set to 25 u, melted the middle of the stack at 5000 K, held it at 3200 K for 4.5 ps, cooled it to 1400 K in 9 ps and then to 100 K, and relaxed it. r²SCAN in VASP at 420 eV (PAW, Γ point, dipole correction) then relaxed it for up to 12 steps, towards 0.12 eV/Å. Atoms tagged 0 stayed where the potentials put them, and those tagged 2 moved as one body. A threshold shift is the vacuum step of a blank, which is the same stack with a layer of HfO₂, less this stack's. The learned potential is poor for open 4f shells, so it melted Lu in place of Yb, and only the DFT relaxation tells the two apart. There Yb is trivalent, with its 4f electrons held in the core, so their levels are left out of the gap. Our DFT code has no PAW file of Eu, Gd or Yb with 4f in the core, so VASP calculated these cells. The undoped ones are our DFT code's.", "check_against_measurements": "This method missed its check: for six elements, differences between mean shifts were 0.32 V off, where 0.25 was allowed and predicting no change gives 0.44. That supports a large change's direction, and not its size. The other quantities are unchecked. Measured with Sr alone, in other stacks: the most negative of five caps of unknown dose (Kirsch et al., Applied Physics Letters, 2008), whose shifts were 0.25 to 0.6 V in size (Sivasubramani et al., VLSI Symposium 2007). No measured shift was compared for Yb.", "limits": "There is no silicon channel, gate metal or fixed charge, and the layer was put at the interface by hand. The potentials have no explicit long-range electrostatics. PET-MAD's energies favour large dipoles more than r²SCAN's do, so it probably exaggerates differences between layers. The slab's free faces can set its gap. The melt's height is fixed by an assumed volume for each oxide, which the added thickness mostly repeats.", "note": "This is one small glass. Its step scatters from glass to glass by 0.6 to 1.2 V, depending on the layer, so only the mean of many is a prediction. A state's shares are of its weight inside VASP's PAW spheres, and another division would give other shares.", "zero_of_the_shifts": "The blank only adds HfO₂ to HfO₂, which should shift nothing, yet its vacuum step lies 0.26 ± 0.05 V from that of the stack with no layer, for an unknown cause. So the zero of these shifts is unsure by about that much, and those from the blank were mostly more negative than the measured ones.", "threshold_shift_of_all_cells_V": {"mean": -0.468, "standard_error": 0.078, "cells": 127, "mean_from_the_stack_with_no_layer": -0.205}, "r2SCAN": {"vacuum_step_hafnia_less_silica_eV": -1.096, "slab_gap_eV": 3.848, "highest_filled_state_shares": {"O": 0.91, "Si": 0.0, "Hf": 0.03, "Sr": 0.02, "Yb": 0.04}, "lowest_empty_state_shares": {"O": 0.31, "Si": 0.09, "Hf": 0.09, "Sr": 0.04, "Yb": 0.46}, "threshold_shift_V": -0.194, "largest_force_left_eV_per_angstrom": 0.346, "dopants": {"Sr": {"effective_coordination_number": 4.83, "oxygen_bond_angstrom": 2.562, "share_of_its_oxygens_on_Si": 0.33, "share_of_its_oxygens_on_Hf": 0.56}, "Yb": {"effective_coordination_number": 4.86, "oxygen_bond_angstrom": 2.178, "share_of_its_oxygens_on_Si": 0.4, "share_of_its_oxygens_on_Hf": 0.64}}, "Si_O_Si_bridges": 42, "oxygens_on_one_Si": 12, "O_O_bonds": 0}, "structure_from_the_learned_potentials": {"cell_angstrom": [10.5, 10.5, 29.0], "elements": "O Si O Si O O O Si Si Si Si O O O O O O O Si O O O O O O O O Si Si O O O Si Si Si Si O O O O O Si O Si Si O O Si O O O Si Si Si O O Si O O O O O O O O O O Si Si O O Si O O O Hf Hf O O O O Hf Hf O O Hf O O O Hf Hf O Hf O O O O O O Hf Hf Hf O Hf Hf O O O O O O O O O Hf Hf Hf O O O O Hf Hf O O O Hf O O Hf O Hf Hf O Hf O O O O Hf O O O O Sr Yb O O O Sr O O Yb Yb O Yb O O Yb O Yb O O", "tags": "0001110010001000011100110010001011000011000011100001111111001111101111101221112211222212211111211122221112111111111222212222221111212121221222221111111111111111111", "positions_angstrom": [[5.39, 8.342, 5.734], [2.246, 3.444, 5.818], [2.34, 6.485, 7.802], [3.628, 8.85, 10.905], [8.569, 4.702, 10.742], [8.788, 9.766, 15.95], [1.194, 2.421, 5.1], [0.856, 8.887, 6.316], [8.894, 3.93, 9.355], [4.861, 2.137, 6.432], [2.404, 6.354, 6.173], [0.125, 1.775, 7.425], [9.648, 9.396, 10.283], [1.341, 10.381, 5.879], [5.27, 7.155, 8.049], [6.27, 3.005, 6.444], [5.158, 4.375, 8.293], [3.397, 3.705, 9.953], [2.018, 1.126, 10.983], [0.173, 7.778, 16.459], [3.773, 2.955, 5.525], [7.704, 4.504, 8.328], [0.826, 8.146, 11.895], [4.081, 4.425, 12.364], [3.962, 6.274, 5.804], [1.108, 8.76, 7.914], [2.654, 8.091, 9.848], [6.443, 4.4, 7.297], [5.823, 9.786, 6.348], [7.312, 9.922, 5.759], [7.325, 0.205, 10.152], [1.628, 7.661, 5.578], [8.549, 5.208, 12.303], [7.267, 1.79, 10.518], [0.986, 2.712, 8.405], [5.941, 8.342, 8.905], [6.418, 5.698, 6.305], [5.719, 9.681, 7.976], [2.271, 2.504, 11.884], [9.384, 9.874, 12.946], [4.353, 1.982, 7.983], [0.433, 1.247, 5.922], [5.031, 0.62, 5.874], [8.786, 10.09, 6.311], [10.359, 9.483, 11.76], [5.145, 8.57, 10.293], [3.755, 8.052, 12.296], [1.553, 7.498, 8.815], [9.752, 8.802, 6.048], [9.444, 0.815, 5.46], [1.853, 4.984, 5.483], [2.827, 4.011, 11.454], [0.649, 6.57, 11.381], [9.225, 8.394, 16.705], [3.19, 10.465, 10.956], [0.743, 0.421, 11.715], [7.411, 10.405, 15.278], [5.816, 2.473, 10.114], [0.121, 3.906, 9.052], [8.699, 10.322, 7.927], [7.533, 8.27, 9.199], [7.146, 6.052, 12.693], [8.169, 7.218, 16.29], [0.463, 6.735, 9.752], [1.61, 1.682, 9.516], [2.088, 3.343, 7.417], [1.772, 5.324, 11.539], [8.341, 9.701, 9.383], [4.665, 3.093, 9.14], [8.487, 2.382, 9.574], [7.594, 2.063, 12.049], [5.295, 6.881, 6.448], [5.878, 9.341, 18.323], [7.748, 0.562, 23.896], [7.42, 9.312, 22.082], [4.451, 5.881, 19.887], [7.033, 0.771, 18.422], [5.509, 5.664, 18.1], [10.189, 0.567, 23.845], [4.891, 9.318, 21.886], [0.729, 9.552, 18.149], [2.036, 4.13, 18.481], [1.058, 4.062, 22.371], [2.497, 4.06, 23.898], [4.938, 7.566, 23.844], [8.894, 5.812, 23.471], [0.778, 4.067, 20.159], [7.748, 4.062, 23.9], [2.171, 2.312, 22.083], [7.149, 4.046, 18.386], [6.839, 7.414, 18.157], [8.689, 3.967, 19.854], [4.118, 5.943, 16.426], [6.026, 0.661, 20.226], [2.498, 0.561, 23.897], [0.458, 5.512, 18.003], [6.344, 0.344, 16.453], [0.813, 0.567, 20.161], [7.42, 2.313, 22.084], [3.642, 5.811, 23.472], [3.643, 9.31, 23.471], [6.308, 4.063, 22.372], [5.812, 2.397, 18.284], [9.872, 5.606, 19.72], [10.033, 9.449, 19.749], [2.17, 9.312, 22.083], [3.121, 2.366, 18.362], [6.08, 7.493, 20.118], [2.953, 7.533, 16.222], [2.892, 0.5, 16.42], [0.399, 7.521, 19.947], [8.316, 2.325, 17.949], [3.489, 7.586, 20.289], [2.973, 6.018, 18.307], [4.561, 2.389, 19.839], [1.057, 0.562, 22.372], [8.894, 2.312, 23.473], [10.189, 4.067, 23.842], [10.143, 2.319, 21.887], [8.69, 8.601, 18.282], [7.749, 7.562, 23.897], [1.058, 7.562, 22.369], [8.893, 9.312, 23.472], [2.498, 7.56, 23.895], [10.142, 9.321, 21.886], [10.142, 5.821, 21.886], [4.543, 9.216, 19.878], [5.595, 7.549, 16.487], [8.662, 0.39, 19.636], [1.632, 7.628, 17.812], [2.17, 5.81, 22.083], [2.198, 0.514, 18.436], [6.308, 7.562, 22.371], [3.52, 0.504, 19.973], [6.307, 0.561, 22.371], [8.126, 5.992, 18.716], [7.421, 5.811, 22.085], [10.189, 7.567, 23.842], [3.212, 9.147, 18.231], [3.643, 2.311, 23.473], [4.893, 2.318, 21.889], [4.938, 4.066, 23.844], [4.939, 0.563, 23.843], [4.892, 5.82, 21.888], [9.555, 4.006, 15.966], [1.989, 2.322, 15.845], [7.84, 1.296, 14.604], [3.409, 4.149, 20.039], [5.956, 4.105, 20.228], [6.48, 3.304, 14.174], [5.035, 5.936, 14.549], [0.782, 2.482, 17.701], [9.856, 2.257, 19.568], [4.492, 9.443, 16.463], [7.207, 4.32, 16.365], [6.845, 7.187, 14.726], [6.575, 9.246, 14.489], [8.717, 4.1, 13.47], [4.884, 6.307, 12.497], [0.336, 2.332, 14.65], [9.424, 1.531, 13.24], [2.879, 4.262, 16.349], [9.861, 6.182, 12.281]]}, "structure_after_r2SCAN": {"cell_angstrom": [10.5, 10.5, 29.0], "elements": "O Si O Si O O O Si Si Si Si O O O O O O O Si O O O O O O O O Si Si O O O Si Si Si Si O O O O O Si O Si Si O O Si O O O Si Si Si O O Si O O O O O O O O O O Si Si O O Si O O O Hf Hf O O O O Hf Hf O O Hf O O O Hf Hf O Hf O O O O O O Hf Hf Hf O Hf Hf O O O O O O O O O Hf Hf Hf O O O O Hf Hf O O O Hf O O Hf O Hf Hf O Hf O O O O Hf O O O O Sr Yb O O O Sr O O Yb Yb O Yb O O Yb O Yb O O", "tags": "0001110010001000011100110010001011000011000011100001111111001111101111101221112211222212211111211122221112111111111222212222221111212121221222221111111111111111111", "positions_angstrom": [[5.39, 8.342, 5.734], [2.246, 3.444, 5.818], [2.34, 6.485, 7.802], [3.634, 8.842, 10.902], [8.607, 4.703, 10.696], [8.816, 9.892, 15.953], [1.194, 2.421, 5.1], [0.856, 8.887, 6.316], [8.905, 3.92, 9.324], [4.861, 2.137, 6.432], [2.404, 6.354, 6.173], [0.125, 1.775, 7.425], [9.646, 9.374, 10.28], [1.341, 10.381, 5.879], [5.27, 7.155, 8.049], [6.27, 3.005, 6.444], [5.158, 4.375, 8.293], [3.396, 3.703, 9.937], [2.041, 1.118, 10.958], [0.307, 7.904, 16.171], [3.773, 2.955, 5.525], [7.704, 4.504, 8.328], [0.853, 8.162, 11.885], [4.119, 4.375, 12.338], [3.962, 6.274, 5.804], [1.108, 8.76, 7.914], [2.662, 8.11, 9.829], [6.443, 4.4, 7.297], [5.823, 9.786, 6.348], [7.312, 9.922, 5.759], [7.319, 0.199, 10.136], [1.628, 7.661, 5.578], [8.582, 5.219, 12.238], [7.276, 1.788, 10.486], [0.986, 2.712, 8.405], [5.941, 8.342, 8.905], [6.418, 5.698, 6.305], [5.719, 9.681, 7.976], [2.284, 2.491, 11.86], [9.413, 9.916, 12.935], [4.353, 1.982, 7.983], [0.433, 1.247, 5.922], [5.031, 0.62, 5.874], [8.786, 10.09, 6.311], [10.37, 9.483, 11.748], [5.151, 8.557, 10.293], [3.76, 8.014, 12.272], [1.553, 7.498, 8.815], [9.752, 8.802, 6.048], [9.444, 0.815, 5.46], [1.853, 4.984, 5.483], [2.842, 3.998, 11.448], [0.687, 6.582, 11.382], [9.359, 8.456, 16.53], [3.218, 10.462, 10.967], [0.751, 0.418, 11.653], [7.502, 10.508, 15.15], [5.826, 2.478, 10.095], [0.121, 3.906, 9.052], [8.699, 10.322, 7.927], [7.532, 8.263, 9.188], [7.185, 6.075, 12.557], [8.286, 7.314, 16.073], [0.477, 6.728, 9.753], [1.632, 1.682, 9.496], [2.088, 3.343, 7.417], [1.811, 5.33, 11.538], [8.343, 9.692, 9.382], [4.666, 3.088, 9.135], [8.491, 2.371, 9.527], [7.628, 2.082, 12.0], [5.295, 6.881, 6.448], [6.126, 9.384, 18.089], [7.896, 0.612, 23.656], [7.567, 9.362, 21.843], [4.598, 5.926, 19.672], [7.164, 0.834, 18.21], [5.665, 5.727, 17.913], [10.336, 0.617, 23.605], [5.039, 9.368, 21.647], [0.942, 9.52, 17.976], [2.169, 4.217, 18.273], [1.205, 4.112, 22.132], [2.645, 4.11, 23.658], [5.086, 7.616, 23.605], [9.041, 5.862, 23.232], [0.921, 4.155, 19.926], [7.895, 4.112, 23.66], [2.318, 2.362, 21.844], [7.268, 4.1, 18.223], [7.002, 7.434, 17.939], [8.856, 4.027, 19.626], [4.273, 5.985, 16.25], [6.208, 0.712, 20.002], [2.646, 0.611, 23.658], [0.646, 5.698, 17.809], [6.364, 0.491, 16.241], [0.976, 0.618, 19.918], [7.568, 2.363, 21.844], [3.79, 5.861, 23.233], [3.791, 9.36, 23.232], [6.455, 4.113, 22.133], [5.902, 2.454, 18.084], [10.022, 5.686, 19.516], [10.2, 9.478, 19.541], [2.318, 9.362, 21.843], [3.116, 2.364, 18.225], [6.254, 7.543, 19.898], [3.065, 7.531, 15.985], [3.026, 0.534, 16.262], [0.548, 7.566, 19.832], [8.412, 2.399, 17.748], [3.684, 7.638, 20.08], [3.142, 6.08, 18.094], [4.66, 2.427, 19.622], [1.204, 0.612, 22.132], [9.041, 2.362, 23.233], [10.336, 4.117, 23.602], [10.29, 2.369, 21.648], [8.922, 8.53, 18.138], [7.896, 7.612, 23.657], [1.205, 7.612, 22.13], [9.041, 9.362, 23.232], [2.645, 7.61, 23.656], [10.289, 9.371, 21.646], [10.289, 5.871, 21.646], [4.768, 9.225, 19.645], [5.71, 7.592, 16.294], [8.848, 0.417, 19.321], [1.764, 7.626, 17.521], [2.318, 5.86, 21.843], [2.407, 0.434, 18.279], [6.455, 7.612, 22.132], [3.734, 0.501, 19.764], [6.454, 0.611, 22.131], [8.277, 6.02, 18.492], [7.568, 5.861, 21.846], [10.336, 7.617, 23.602], [3.446, 9.15, 18.009], [3.79, 2.361, 23.234], [5.04, 2.368, 21.649], [5.085, 4.116, 23.604], [5.086, 0.613, 23.604], [5.039, 5.87, 21.648], [9.624, 4.009, 15.831], [2.092, 2.374, 15.72], [7.995, 1.397, 14.522], [3.566, 4.195, 19.79], [6.095, 4.153, 20.018], [6.506, 3.332, 14.121], [5.138, 5.981, 14.372], [0.811, 2.777, 17.425], [10.009, 2.316, 19.31], [4.643, 9.503, 16.249], [7.258, 4.409, 16.203], [6.938, 7.263, 14.539], [6.691, 9.339, 14.347], [8.751, 4.103, 13.386], [4.905, 6.265, 12.35], [0.46, 2.411, 14.47], [9.526, 1.61, 13.131], [3.094, 4.281, 16.182], [9.886, 6.197, 12.254]]}, "run_times": ["melt and quench of 2 cells with the learned potential PET-MAD, 64 runs (163 atoms): 2,283 to 5,986 s each on 4 vCPUs (AMD EPYC, Intel Xeon).", "r²SCAN relaxation in VASP, 127 runs (163 atoms): 1,312 to 5,011 s each on 16 vCPUs (AMD EPYC, Intel Xeon).", "HSE06 single point in VASP, 4 runs (163 atoms): 970 to 1,998 s each on 16 vCPUs (AMD EPYC)."]}